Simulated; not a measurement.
{"formula": "ScRh2Ge2", "space_group": "I4/mmm", "property": "plasma frequency and Fermi velocity", "method": {"name": "r²SCAN", "program": "The DFT code and BoltzTraP2 26.3.1", "known_error": "In our tests on 28 metals, its plasma frequencies missed the measured ones by 13% in the median and were mostly too high, most of all in the magnets Fe and FeSn, at 1.7 and 2.6 times the measured."}, "notes": ["BoltzTraP2 interpolated the bands from 264 irreducible k-points. The sums over the Fermi surface are at 300 K, without spin–orbit coupling. The plasma frequency is Drude's, unscreened. All electrons are taken to have one mean free path λ, which isn't calculated. Correlations that make electrons heavier are left out."], "values": {"plasma_frequency_eV": 4.12, "rms_fermi_velocity_1e5_m_per_s": 4.65, "resistivity_times_mean_free_path_1e-16_ohm_m2": 15.5, "lowest_plasma_frequency_eV": 3.47, "highest_plasma_frequency_eV": 5.18, "resistivity_times_mean_free_path_along_best_axis_1e-16_ohm_m2": 10.6, "resistivity_times_mean_free_path_along_worst_axis_1e-16_ohm_m2": 20.1}, "structure": {"cell": {"a": 4.038, "c": 10.159}, "sites": [["Sc", "2a", 0, 0, 0], ["Rh", "4d", 0, 0.5, 0.25], ["Ge", "4e", 0, 0, 0.3808]], "relaxed_in": "r²SCAN", "starting_structure": "a calculated one from the Open Quantum Materials Database"}, "ground_state": {"method": "r²SCAN", "program": "dft", "energy_above_hull_meV_per_atom": 84, "magnetic_order": "none"}, "notes_on_the_results": {"notes": ["The plasma frequency is 3.47 eV in the ab plane and 5.18 along c, with a root mean square of 4.12. On their own k-mesh, these sums have 0.50 states per eV and atom at the Fermi level.", "The resistivity times λ is 20.1 × 10⁻¹⁶ Ω m² in the ab plane and 10.6 along c, with a harmonic mean of 15.5."]}, "run_times": {"this_property": ["r²SCAN single point with band energies, 3 runs (5 atoms, 512 k-points): from 9 s (bands at 89 k-points) to 15 s (bands at 320 k-points) on 4 vCPUs (Intel Xeon), summing to 35 s.", "BoltzTraP2, band interpolation and Boltzmann transport, 2 runs (5 atoms, 3 bands): 5 s (89 irreducible k-points) and 6 s (264 irreducible k-points) on 4 vCPUs (AMD EPYC).", "Together these used 3.1 vCPU-minutes."]}}